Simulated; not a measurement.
{"formula": "BeSnP2", "space_group": "I-42d", "property": "point defect", "of": {"defect": "Be on Sn's site"}, "method": {"name": "r²SCAN supercell at one k-point, searched from several starting structures in PBEsol, corrected for its size, and set against HSE06's band edges", "program": "VASP 6.6.1, with our DFT code for the band edges and the permittivity, and pydefect 0.10.1 for the correction", "known_error": "This sort of defect wasn't checked systematically, but donors' levels deeper than 0.1 eV were 0.4 eV from measured ones on average, and anion vacancies' 0.6 eV; formation energies were 0.5 eV off for Schottky and Frenkel pairs, nearly all in halides, and a like calculation of neutral oxygen vacancies was 0.8 eV off."}, "notes": ["Charges from 0 to −2 were calculated, in a supercell of 48 atoms whose images lie 10.1 Å apart. There, at one mean-value k-point, away from Γ, VASP relaxed eight defect structures with PBEsol, and then, with r²SCAN, the best at each charge that the defect held. A relaxation stops, often at its first step in the second functional, once it is predicted to gain under 4 meV more in the first or 8 meV in the second, and that gain is counted. One that runs out of steps may have up to 50 meV left. The size correction (after Kumagai and Oba) uses a static permittivity of 11.7 to 11.8 by axis.", "Only the nearest neighbours are listed, so longer bonds may be left out.", "The remaining notes are on the crystal's structure and ground state.", "The gap in r²SCAN is typically 20 to 30% too narrow, by our tests."], "caution": "Some of these results are doubtful; see the notes after them.", "structure": {"cell": {"a": 5.408, "c": 10.874}, "sites": [["Be", "4a", 0, 0, 0], ["Sn", "4b", 0, 0, 0.5], ["P", "8d", 0.1986, 0.25, 0.125]], "relaxed_in": "r²SCAN", "starting_structure": "a calculated one from the Materials Project"}, "values": {"host_band_gap_eV": 1.64, "stable_charges": [0, -1, -2], "further_charges_may_be_stable": true, "transition_levels": [{"charges": "0/-1", "above_valence_band_eV": null, "below_conduction_band_eV": null}, {"charges": "-1/-2", "above_valence_band_eV": 0.14, "below_conduction_band_eV": 1.5}], "formation_energy_with_fermi_level_at_valence_band_top_eV": {"0": null, "-1": 2.47, "-2": 2.61}, "formation_energy_with_fermi_level_in_mid_gap_eV": 0.97, "growth_for_these_energies": {"favours_the_defect": "most", "chemical_potentials_from_elements_at_0_K_eV": {"Be": -0.23, "Sn": 0.0}, "in_equilibrium_with": ["elemental Sn", "solid BeP₂ from the Materials Project", "solid Be₃P₂ (structure by analogy)"]}, "opposite_growth": {"chemical_potentials_from_elements_at_0_K_eV": {"Be": -0.99, "Sn": 0.0}, "in_equilibrium_with": ["elemental Sn", "solid BeP₂ from the Materials Project", "solid SnP from our own calculations"], "adds_to_formation_energy_eV": 0.76}, "unpaired_electrons": {"-1": 1, "-2": 0}}, "ground_state": {"method": "r²SCAN", "program": "our DFT code", "energy_above_hull_meV_per_atom": 5, "magnetic_order": "none"}, "notes_on_the_results": {"notes": ["Aligned by the mean electrostatic potential, HSE06's valence-band top lies 0.28 eV below r²SCAN's, and its conduction-band bottom 0.14 eV above r²SCAN's, whose gap is 1.21 eV with the supercell's settings. These values leave out spin–orbit coupling, which narrows the ground state's gap by 0.03 eV. Unless it is said below, a deep level stays put while those edges move, so its depth changes by that edge's shift.", "The level (0/−1) isn't given: a further hole may well be held like the one before it, but this method can't show how deeply. It isn't known whether the defect can turn positive. At a charge of −1 the hole has a wide orbital made of the band's own states, so that hole's energy is counted from the valence-band top, and moves with it from r²SCAN to HSE06.", "At a charge of −2, it has 4 P at 2.25 Å, where Sn had 4 P at 2.52 Å. At a charge of −1, with one unpaired electron and 44% of the atoms' spin on five P, it has 4 P at 2.22 to 2.29 Å, where Sn had 4 P at 2.52 Å.", "These energies put the crystal 5 meV per atom above its competing phases of other formulas, which is within the functional's error, so it is taken as level with them, which narrows the chemical potentials' range or fixes them.", "These further numbers aren't settled. By r²SCAN's own states, at 0, −1 and −2, (0/−1) lies 0.19 eV inside the valence band. A carrier in a wide orbital is counted from its band edge there, and moves with it from r²SCAN to HSE06. The energy of so spread a hole depends on the cell. At its one k-point, the perfect crystal's highest filled level lies 0.54 eV below the valence-band top.", "These numbers aren't settled, and are only for information. With the Fermi level at the valence-band top, the formation energy came out at 2.43 eV or less at a charge of 0. A bound isn't a run's energy, but that of the next charge with a weakly bound carrier added.", "With the Fermi level less than 0.34 eV below the conduction-band bottom its energy is below zero, so it would form until it had pushed the Fermi level back."]}, "run_times": {"this_property": ["Our DFT code, r²SCAN single point (8 atoms, 75 k-points): 6 s on 4 vCPUs (Intel Xeon Platinum 8488C).", "Our DFT code, HSE06 single point with band energies (8 atoms, 5×5×5 k-mesh, bands at 3 k-points): 62 s on 16 vCPUs (AMD EPYC).", "Our DFT code, r²SCAN single point with band energies (8 atoms, 147 k-points, bands at 4 k-points): 7 s on 4 vCPUs (AMD EPYC).", "Our DFT code, r²SCAN DFPT Γ-point phonons, permittivity and Born charges with their ground state (8 atoms, 147 k-points, 8×8×8 k-mesh for the density and further k-points of its own for the field's response): 29 s on 16 vCPUs (AMD EPYC).", "pydefect, finite-size charge corrections, 7 runs: 2 to 3 s each on 4 vCPUs, summing to 15 s.", "Its runs, timed or not, include those on the perfect crystal, and any on an element, but not those behind its hull of competing phases."]}}